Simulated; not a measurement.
{"formula": "FePd6Cu", "space_group": "P4/mmm", "property": "magnetic moments under pressure", "method": {"name": "r²SCAN, from cells of slightly less and more volume with the shape and atoms relaxed, at 0 K", "program": "dft", "known_error": "In our tests of r²SCAN on three strongly magnetic metals, the net moment's fall with pressure was within 12% of the measured one in two of them, but three times too small in YFe₂, and in 29 crystals whose d ln m/d ln V was 1 or more, another meta-GGA found no magnetic order in half, and typically differed by a factor of two in the rest."}, "notes": ["The remaining notes are on the crystal's structure and ground state.", "r²SCAN puts the magnetic metals Cr, Fe and Co too low in energy beside many of their compounds, so one that has been made can seem unstable, most of all where that element is among its competing phases.", "r²SCAN can give a metal moments that are too large, or that the real one lacks, and can choose the wrong order."], "structure": {"cell": {"a": 3.857, "c": 7.673}, "sites": [["Fe", "1a", 0, 0, 0], ["Pd", "1c", 0.5, 0.5, 0], ["Pd", "1d", 0.5, 0.5, 0.5], ["Pd", "4i", 0, 0.5, 0.2479], ["Cu", "1b", 0, 0, 0.5]], "relaxed_in": "r²SCAN", "starting_structure": "a calculated one from the Alexandria database"}, "values": {"log_moment_slope_with_log_volume": 0.43, "hydrostatic_bulk_modulus_GPa": 180}, "ground_state": {"method": "r²SCAN", "program": "dft", "energy_above_hull_meV_per_atom": 25, "magnetic_order": "ferromagnetic"}, "notes_on_the_results": {"notes": ["With 2% less and more volume (steps of 0.02 in ln V), and the shape and atoms relaxed, in the same magnetic order, the pressure changes by +3.80 and −3.42 GPa, which is a bulk modulus of 180 GPa. Each 1% of volume changes a by 0.33% and c by 0.33%.", "The integral of the spin density's size, which is 0.72 μB per atom, changes by −0.92% when squeezed and by +0.79% when stretched, so d ln m/d ln V is 0.43. The net moment changes by −0.042 and +0.036 μB per formula unit."]}, "run_times": {"this_property": ["r²SCAN relaxation in a fixed cell, 5 runs (8 atoms, 810 k-points, spin-polarised): from 10 s (1 step) to 21 s (3 steps) on 16 vCPUs, summing to 83 s."]}}